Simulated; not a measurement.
{"formula": "TaMn3", "space_group": "R-3m", "property": "magnetic ground state among collinear orders", "method": {"name": "r²SCAN", "program": "dft", "known_error": "On metals of V to Ni other than oxides and halides in our tests, it told rightly whether a magnet has a net moment or is an antiferromagnet in 82 of 96, made strong magnets' net moments 14% too large on average, and gave moments to 13 of 22 that have no magnetic order. Its competing phases and elements may have used any of our builds. Put on one zero, their energies agreed within 0.13 meV per atom in nine of ten, but about one magnetic run in fifty ended in another state."}, "notes": ["The moments are spins alone, and a site's is that within a sphere whose radius is about 0.4 of its atom's shortest bond.", "A label such as Ta2 counts that element's sites, in the structure's order.", "The values with spin–orbit coupling rest on a further run, with no atom moved and the spins started along c. All the others leave it out.", "Plain r²SCAN's moments in the antiferromagnetic metals that we tested were about right where the measured ones are large, but 1 to 2 μB too high where those are about 2 μB or less. Plain r²SCAN also gives moments, small or large, to many metals that have no magnetic order."], "caution": "Some of these results are doubtful; see the notes after them.", "values": {"magnetic_order": "antiferromagnetic", "kind_of_order_is_decided_in_this_method": true, "net_moment_μB_per_formula_unit": 0.0, "site_moments_μB": {"Ta2": [0.14, -0.14], "Mn1": [2.55, -2.55], "Mn2": [2.99, -2.99], "Mn3": [2.75, -2.75, 2.45, -2.45]}, "with_spin_orbit": {"sizes_of_spin_moments_μB": {"Mn": {"from": 2.46, "to": 2.98}}}, "without_it_on_the_same_k_points": {"sizes_of_spin_moments_μB": {"Mn": {"from": 2.47, "to": 2.99}}}, "list_of_orders": [{"order": "spins opposed in 2/3 of the Mn3–Mn3 pairs at 2.37 Å, 2/3 of the Mn1–Mn3 pairs at 2.44 Å, 2/3 of the Mn2–Mn3 pairs at 2.46 Å, 2/3 at 2.49 Å and 2/3 of the Mn3–Mn3 pairs at 4.08 Å", "energy_meV_per_magnetic_atom": -121}, {"order": "spins opposed in 2/3 of the Mn3–Mn3 pairs at 2.37 Å, 2/3 of the Mn1–Mn3 pairs at 2.44 Å, 2/3 of the Mn2–Mn3 pairs at 2.46 Å, 2/3 at 2.49 Å and none of the Mn3–Mn3 pairs at 4.08 Å", "energy_meV_per_magnetic_atom": -111}, {"order": "the ground state's order (spins opposed in 2/3 of the Mn3–Mn3 pairs at 2.37 Å, all of the Mn1–Mn3 pairs at 2.44 Å, all of the Mn2–Mn3 pairs at 2.46 Å, 2/3 at 2.49 Å and 1/3 of the Mn3–Mn3 pairs at 4.08 Å)", "energy_meV_per_magnetic_atom": -110}, {"order": "parallel spins (1.1 to 2.6 μB on Mn)", "energy_meV_per_magnetic_atom": 0}]}, "structure": {"cell": {"a": 4.924, "c": 23.89}, "sites": [["Ta", "3a", 0, 0, 0], ["Ta", "6c", 0, 0, 0.1407], ["Mn", "3b", 0, 0, 0.5], ["Mn", "6c", 0, 0, 0.3367], ["Mn", "18h", 0.1615, 0.8385, 0.2481]], "relaxed_in": "r²SCAN", "starting_structure": "a calculated one from the Alexandria database"}, "ground_state": {"method": "r²SCAN", "program": "dft", "energy_above_hull_meV_per_atom": 138}, "notes_on_the_results": {"notes": ["By their coarse meshes of k-points, the list's energies can be several meV off.", "Another structure of this formula, one built by analogy with a form of TaNi₃, in space group Pmmn, lies 9 meV per atom below the crystal.", "Spins are opposed in 2/3 of the Mn3–Mn3 pairs at 2.39 Å and in all of the Mn1–Mn3 pairs at 2.43 Å.", "This is the lowest state found from 69 collinear starts. The list's distances and energies, per Mn, are from rougher runs with fewer k-points, on one structure close to the final one. With the two compared states relaxed and with the full k-points, this state lies 107 meV per Mn below parallel spins. The order that is lowest in the list ends 9.4 meV per Mn above this one. The list leaves out further states, from −97 up.", "By our own fit to the orders' energies, the couplings compete. So a non-collinear order, which this search leaves out, may be lower.", "In its magnetic order, a distortion strains the crystal by up to 1.3% and shifts atoms by up to 0.08 Å, which is averaged out in the structure that is given."]}}